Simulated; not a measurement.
{"formula": "Na3(H2SO4)(HSO4)3", "space_group": "P1", "property": "spin–orbit splittings at the band edges", "method": {"name": "r²SCAN with spin–orbit coupling", "program": "dft", "known_error": "In our tests on 11 semiconductors with no atom heavier than tellurium, r²SCAN's split-off energies were typically 5% under the measured ones (in Carrier and Wei, arXiv:cond-mat/0403409), while its gaps are usually too narrow, and its spin splittings have had only one test against measurement (Sakano et al., arXiv:1205.3005)."}, "notes": ["The bands, and so the gap, were made self-consistent with spin–orbit coupling, with no atom moved.", "Coordinates of k are in the reciprocal axes of the conventional cell.", "The remaining notes are on the crystal's structure and ground state.", "The gap in r²SCAN is typically 20 to 30% too narrow, by our tests."], "structure": {"cell": {"a": 5.684, "b": 6.983, "c": 8.679, "alpha": 104.84, "beta": 92.02, "gamma": 105.62}, "sites": [["Na", "1a", 0, 0, 0], ["Na", "1a", 0.1793, 0.3587, 0.4071], ["Na", "1a", 0.3818, 0.7388, 0.8354], ["H", "1a", 0.0524, 0.9807, 0.5415], ["H", "1a", 0.339, 0.7625, 0.2853], ["H", "1a", 0.6021, 0.4897, 0.0481], ["H", "1a", 0.6876, 0.3946, 0.4213], ["H", "1a", 0.7713, 0.2467, 0.7818], ["S", "1a", 0.3963, 0.2237, 0.753], ["S", "1a", 0.5343, 0.046, 0.2382], ["S", "1a", 0.8582, 0.6953, 0.5895], ["S", "1a", 0.9771, 0.5091, 0.0712], ["O", "1a", 0.056, 0.6069, 0.6104], ["O", "1a", 0.0569, 0.6737, 0.9939], ["O", "1a", 0.1428, 0.5353, 0.2127], ["O", "1a", 0.2336, 0.1979, 0.6093], ["O", "1a", 0.3118, 0.0564, 0.827], ["O", "1a", 0.3262, 0.1249, 0.2163], ["O", "1a", 0.4405, 0.429, 0.8651], ["O", "1a", 0.4637, 0.8953, 0.3445], ["O", "1a", 0.6056, 0.9369, 0.0895], ["O", "1a", 0.6387, 0.5263, 0.4854], ["O", "1a", 0.6457, 0.2114, 0.6876], ["O", "1a", 0.7299, 0.5242, 0.14], ["O", "1a", 0.7459, 0.2118, 0.3367], ["O", "1a", 0.7717, 0.7954, 0.7336], ["O", "1a", 0.9287, 0.8422, 0.4835], ["O", "1a", 0.9285, 0.3025, 0.9595]], "relaxed_in": "r²SCAN", "starting_structure": "a guess, made by putting other elements into another crystal's structure, and relaxing or resizing it with learned potentials"}, "values": {"r²SCAN_gap_without_the_coupling_eV": 6.56, "r²SCAN_gap_with_the_coupling_eV": 6.56, "valence_top_at": "near k = (0.04, 0.42, 0.08)", "conduction_bottom_at": "Γ", "valence_spin_splitting_meV": 0, "valence_spin_splitting_coefficient_α_eV_Å": "under 0.05", "conduction_spin_splitting_meV": 0, "conduction_spin_splitting_coefficient_α_eV_Å": "under 0.05"}, "ground_state": {"method": "r²SCAN", "program": "dft", "energy_above_hull_meV_per_atom": 1, "magnetic_order": "none"}, "notes_on_the_results": {"notes": ["Without the coupling, neither edge is a threefold level that lies clear of the other bands, so no split-off energy is given.", "Spins at the valence edge: the band's two branches lie within 1 meV of each other. Near the zone-boundary point k = (0, 0.5, 0) they have no splitting that is linear in k, or one with a coefficient under 0.05 eV Å. The fit gives about 0.005, which is too small to be resolved here.", "Spins at the conduction edge: the band's two branches lie within 1 meV of each other. Near Γ they have no splitting that is linear in k, or one with a coefficient under 0.05 eV Å."]}, "run_times": {"this_property": ["r²SCAN+SOC single point with band energies (28 atoms, 36 k-points, with a search for the band edges over many further k-points): 2.3 min on 16 vCPUs (Intel Xeon)."]}}